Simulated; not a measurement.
{"formula": "RbKPb2Bi2", "space_group": "Imm2", "property": "plasma frequency and Fermi velocity", "method": {"name": "r²SCAN+rVV10", "program": "The DFT code and BoltzTraP2 26.3.1", "known_error": "In our tests on 28 metals, its plasma frequencies missed the measured ones by 13% in the median and were mostly too high, most of all in the magnets Fe and FeSn, at 1.7 and 2.6 times the measured."}, "notes": ["BoltzTraP2 interpolated the bands from 1006 irreducible k-points. The sums over the Fermi surface are at 300 K, without spin–orbit coupling. The plasma frequency is Drude's, unscreened. All electrons are taken to have one mean free path λ, which isn't calculated. Correlations that make electrons heavier are left out."], "caution": "Some of these results are doubtful; see the notes after them.", "structure": {"cell": {"a": 6.673, "b": 6.765, "c": 9.727}, "sites": [["Rb", "2a", 0, 0, 0], ["K", "2b", 0, 0.5, 0.2482], ["Pb", "4c", 0.2585, 0, 0.3654], ["Bi", "4d", 0, 0.2627, 0.6376]], "relaxed_in": "r²SCAN+rVV10", "starting_structure": "a calculated one, made by putting other elements into a structure from the Materials Project or the Crystallography Open Database and relaxing it with the learned potential PET-OMat"}, "values": {"plasma_frequency_eV": 3.92, "rms_fermi_velocity_1e5_m_per_s": 10.3, "resistivity_times_mean_free_path_1e-16_ohm_m2": 33.3, "lowest_plasma_frequency_eV": 0.49, "highest_plasma_frequency_eV": 4.86, "resistivity_times_mean_free_path_along_best_axis_1e-16_ohm_m2": 22.3, "resistivity_times_mean_free_path_along_worst_axis_1e-16_ohm_m2": null}, "ground_state": {"method": "r²SCAN+rVV10", "program": "dft", "energy_above_hull_meV_per_atom": 8, "magnetic_order": "none"}, "notes_on_the_results": {"notes": ["The plasma frequency is 4.86 eV along a, 4.73 along b and 0.49 along c, with a root mean square of 3.92. On their own k-mesh, these sums have 0.20 states per eV and atom at the Fermi level.", "The resistivity times λ is 22.3 × 10⁻¹⁶ Ω m² along b, 22.4 along a and 1700 along c, with a harmonic mean of 33.3. A product of over 999 isn't given as a value, since it is only rough, and the k-mesh's noise can make it far too low."]}, "run_times": {"this_property": ["r²SCAN+rVV10 single point with band energies (6 atoms, 200 k-points, bands at 64 k-points): 35 s on 4 vCPUs (Intel Xeon).", "r²SCAN+rVV10 single point with band energies, 6 runs (6 atoms, 200 k-points): from 18 s (bands at 171 k-points) to 53 s (bands at 1,006 k-points) on 16 vCPUs (Intel Xeon), summing to 3.0 min.", "BoltzTraP2, band interpolation and Boltzmann transport, 4 runs (6 atoms): from 4 s (2 bands, 64 irreducible k-points) to 10 s (3 bands, 1,006 irreducible k-points) on 4 vCPUs (AMD EPYC), summing to 28 s.", "Together these used 52 vCPU-minutes."]}}